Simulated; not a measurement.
{"molecule": "COCl2", "what": "The cross section and rate for the ionisation of carbonyl chloride by electrons, with its polarisability, in the gas", "formula": "CCl2O", "about": "Each species is calculated as one molecule in vacuum, in its lowest form found. Molecules are chosen to fill series, and some have never been made.", "series": ["The ions of MOCl2, in the gas", "The ions of C(O)X2, in the gas", "The ions of COClₙ, in the gas"], "method": {"structure": "The lowest form found of the neutral, a singlet, from starts that the learned potential OrbMol-v2 proposed. It was relaxed in ωB97X-D3(BJ), in PySCF.", "cross_section": "The binary-encounter-Bethe (BEB) model of Kim and Rudd (Phys. Rev. A 50, 3954), a formula with no fitted constant, on the binding and kinetic energies of Hartree–Fock orbitals from PySCF 2.15.1. Those are in def2-TZVP. The level with the largest share (51%) of the orbital that ωB97X-D3(BJ)'s ion lacks is moved to ωB97M-V's vertical ionisation energy, as is any that lies above that, and the others keep Hartree–Fock's energies, which are often too deep. The rates depend strongly on those levels, so they're rougher than the peak. It's the total over all the ions that a collision gives, but leaves out excitation followed by autoionisation. Orbitals of like energies are listed together. Atoms beyond Ne have that basis uncontracted, and SBKJC core potentials, after Huo and Kim (Chem. Phys. Lett. 319, 576). Ionisation from those cores is left out.", "on_G₀W₀'s_levels": "The same sum, on ωB97X-D3(BJ)'s orbitals in that basis, with their binding energies from PySCF's G₀W₀ (density-fitted, by analytic continuation), and with no level moved. Each estimates a band of the photoelectron spectrum, without spin–orbit coupling, though beyond about 20 eV a real band often breaks up into satellites. Levels that DFT puts deeper than 40 eV only keep DFT's energies, and are marked so. A level's make-up is Löwdin's, in the free atoms' orbitals.", "dipole_and_polarisability": "ωB97M-V without its VV10 term, in PySCF, with all electrons in x2c-TZVPPall and diffuse functions. The polarisability is the electronic part alone, from the dipole in small static fields."}, "checks_against_measurements": ["On 13 measured peak cross sections of main-group molecules (etchants, CO2 and halides of Si, Ga, Ge and Sn), BEB on Hartree–Fock's levels is off by a mean of 1.54 Å² (20.6%), and it misses the limits that were set beforehand (20% in values, 50% in their differences, and 85% of those with the right sign). Its mean signed error is -9.8%, and its largest is 3.71 Å². Its differences between related molecules are 38% off, and 10 of the 11 that are clearly not zero have the right sign. On those 13, BEB on G₀W₀'s levels is off by 22.7%, and misses the limits too. On 7 more (alcohols, oxides of nitrogen and C2H2), which are too few to judge, the two are off by 12.5% and 20.6%, or 16.1% and 19.5% with a rough value for SiMe4.", "The rates, and the cross sections away from the peak, aren't checked.", "On 240 measured photoelectron bands up to 20 eV, of 50 small closed-shell molecules with no metal (matched in order), G₀W₀ is off by a mean of 0.24 eV (1.6%) and at most 1.0 eV, which passes the limit of 3% that was set beforehand. On 58 measured first bands of closed shells, many with heavy atoms, G₀W₀ is off by a mean of 0.15 eV (1.3%) and at most 0.5 eV, which passes the limit of 3% that was set beforehand. Radicals' aren't checked.", "On 16 measured polarisabilities (of hydrides, halides, three metallocenes and OsO4), ωB97M-V is off by a mean of 0.31 Å³ (3.6%), which passes the limit of 6% that was set beforehand, as do its trends. It had no case like this one, so this counts as unchecked."], "vertical_ionisation_energy_eV": {"ωB97M-V": 11.77, "PBE0-D3(BJ)": 11.58, "r²SCAN-D4": 11.33, "B2GP-PLYP-D3(BJ)": 11.94, "CCSD(T)": 11.9}, "Hartree–Fock_orbitals_[binding_eV,kinetic_eV,electrons]": [[12.9, 32.1, 2, "moved to the ionisation energy"], [13.5, 35.7, 2], [13.5, 46.2, 2], [13.6, 24.3, 2], [14.4, 25.1, 2], [17.7, 38.2, 2], [19.1, 51.8, 2], [19.3, 38.7, 2], [22.1, 48.7, 2], [31.0, 16.6, 2], [32.8, 22.4, 2], [40.4, 72.2, 2], [312.2, 436.3, 2], [561.1, 794.4, 2]], "BEB_cross_section_Å²": {"12 eV": 0.0195, "15 eV": 0.59, "20 eV": 2.26, "30 eV": 5.03, "50 eV": 7.57, "70 eV": 8.28, "100 eV": 8.24, "200 eV": 6.72, "500 eV": 4.01, "1000 eV": 2.45}, "its_peak": {"eV": 82, "Å²": 8.35}, "BEB_rate_coefficient_for_Maxwellian_electrons_m³_per_s": {"kT = 2 eV": {"value": 7.9e-17, "with_the_methods'_highest_and_lowest_ionisation_energies": [7.6e-17, 9.1e-17]}, "kT = 3 eV": {"value": 9.2e-16, "with_the_methods'_highest_and_lowest_ionisation_energies": [9e-16, 1e-15]}, "kT = 5 eV": {"value": 7.8e-15, "with_the_methods'_highest_and_lowest_ionisation_energies": [7.7e-15, 8.2e-15]}, "kT = 10 eV": {"value": 4.9e-14, "with_the_methods'_highest_and_lowest_ionisation_energies": [4.8e-14, 5e-14]}}, "on_G₀W₀'s_levels": {"G₀W₀_levels_[binding_eV,kinetic_eV,electrons,make-up]": [[12.0, 44.0, 2, "63% Cl 3p, 37% O 2p"], [12.6, 37.9, 2, "71% Cl 3p, 28% O 2p"], [12.9, 24.5, 2, "100% Cl 3p"], [12.9, 37.4, 2, "69% Cl 3p, 31% O 2p"], [13.6, 25.8, 2, "95% Cl 3p"], [16.6, 39.2, 2, "41% C 2p, 37% O 2p"], [17.2, 59.5, 2, "54% O 2p"], [17.6, 35.7, 2, "38% Cl 3p, 24% C 2p"], [19.9, 42.4, 2, "33% Cl 3p, 25% Cl 3s"], [26.3, 16.9, 2, "78% Cl 3s, 21% C 2p"], [28.1, 23.9, 2, "62% Cl 3s"], [34.4, 72.2, 2, "52% O 2s, 22% C 2s"], [285.4, 435.7, 2, "99% C 1s", "DFT's"], [524.4, 793.7, 2, "100% O 1s", "DFT's"]], "BEB_cross_section_Å²": {"12 eV": 0.00208, "15 eV": 0.801, "20 eV": 2.72, "30 eV": 5.79, "50 eV": 8.55, "70 eV": 9.25, "100 eV": 9.14, "200 eV": 7.38, "500 eV": 4.38, "1000 eV": 2.66}, "its_peak": {"eV": 79, "Å²": 9.3}, "BEB_rate_coefficient_for_Maxwellian_electrons_m³_per_s": {"kT = 2 eV": 9.9e-17, "kT = 3 eV": 1.1e-15, "kT = 5 eV": 9.3e-15, "kT = 10 eV": 5.6e-14}, "agreement": "Its first level, at 11.97 eV, is 2% above ωB97M-V's vertical ionisation energy. Its peak is 11% above that on Hartree–Fock's levels, and its rate at kT = 3 eV is 22% above theirs."}, "in_ωB97M-V": {"dipole_moment_D": 1.33, "mean_polarisability_Å³": 6.72}, "atoms_in_ωB97X-D3(BJ)_Å": "C 0.000 0.000 0.000; O 0.332 -0.710 -0.875; Cl -0.069 1.730 -0.126; Cl -0.481 -0.556 1.573", "run_times": ["ωB97X-D3(BJ) relaxations of a neutral species, with its vibrations, and its single points in four functionals and with spin–orbit coupling, and its ions at that structure, its Hartree–Fock orbitals and its dipole in small fields, in PySCF (4 atoms): 175 s on 4 vCPUs (AMD EPYC).", "ωB97X-D3(BJ) single points of a neutral and its cation, with the neutral's Hartree–Fock orbitals and G0W0 levels, in PySCF (4 atoms): 27 s on 4 vCPUs (AMD EPYC)."]}